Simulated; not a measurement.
{"formula": "RbAcTe4", "space_group": "P4/nbm", "property": "electric field gradients and quadrupole couplings", "method": {"name": "r²SCAN+rVV10", "program": "dft", "known_error": "In our tests on 74 crystals, 83 quadrupole couplings of various elements lay typically 10% from the measured ones, and within 25% four times in five, though small ones can be far off."}, "notes": ["The gradients are for atoms at rest. Vzz is the tensor's principal value of largest size. A coupling is the size of eQVzz/h, for the isotope's tabulated quadrupole moment Q (Stone, IAEA, INDC(NDS)-0833, 2021).", "Spin–orbit coupling is left out, which can move the gradients at and beside Te. In our tests it moved some heavy elements' by next to nothing, and Bi's in Bi₂Se₃ by over half.", "We haven't compared a gradient at Ac with measurement, so the known error doesn't cover it.", "The remaining notes are on the crystal's structure and ground state.", "Without spin–orbit coupling, a narrow gap in r²SCAN+rVV10 of a compound of Sb, Te, Hg or Tl can be too wide as well as too narrow."], "structure": {"origin_choice": 2, "cell": {"a": 7.121, "c": 9.195}, "sites": [["Rb", "2a", 0.25, 0.25, 0], ["Ac", "2b", 0.25, 0.25, 0.5], ["Te", "8m", 0.1114, 0.8886, 0.2792]], "relaxed_in": "r²SCAN+rVV10", "starting_structure": "a calculated one from the Alexandria database"}, "values": {"sites": {"Rb": {"Vzz_1e21_V_per_m2": -1.13, "asymmetry": 0.0, "Vzz_axis": "along c", "isotope": "87Rb", "quadrupole_coupling_size_MHz": 3.66, "highest_NQR_line_MHz": 1.83}, "Ac": {"Vzz_1e21_V_per_m2": 2.76, "asymmetry": 0.0}, "Te": {"Vzz_1e21_V_per_m2": 75.8, "asymmetry": 0.09}}}, "ground_state": {"method": "r²SCAN+rVV10", "program": "dft", "energy_above_hull_meV_per_atom": 11, "magnetic_order": "none"}, "run_times": {"this_property": ["r²SCAN+rVV10 single point with electric field gradients (12 atoms, 96 k-points): 32 s on 4 vCPUs (Intel Xeon)."]}}